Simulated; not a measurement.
{"formula": "NaNi2O4", "space_group": "Pc", "property": "orbital make-up of the electronic states", "method": {"name": "r²SCAN+U (U = 2.4 eV on Ni), with Löwdin's projections of the states", "program": "our DFT code", "known_error": "In our tests on eleven compounds of Cr to Ni, VASP's U, which acts on other orbitals than our DFT code's, gave the d states 1 to 9 points more of the valence edge, in one made the lowest empty state another band's, and moved the d states' centre up by up to 0.4 eV and the anion's p down by up to 0.6 in the five where those were compared, while another choice of orbitals often changes a share by 10 to 60% of itself."}, "notes": ["Our DFT code projects the states on free atoms' orbitals, made orthogonal by Löwdin's method, and our own script averages over energy, so counts and shares are approximate.", "A shell's centre is the mean energy of the middle 80% of its filled states, over all its element's atoms, and its marks are the means around their 10% and 90% points. Its count includes its share of the bonds, so a formally empty shell has one too.", "What a shell has below the lowest energy that is counted, as in the 2s bands of N, O and F, is left out, so its count can be short.", "Energies are from the valence-band top, and states are counted down to −12 eV. A shell may have gaps between its marks, so its centre is a mean and needn't be a level. Weight in a distant band can pull a mark far out, and the centre too.", "The U lowers the filled states of the shell that it acts on and raises the empty ones, so these figures depend on its size.", "The shares of the highest filled and the lowest empty state are means over any states that are degenerate with them. Those within 0.3 eV can differ, since a flatter band nearby can outweigh that state.", "The rest of the states lies in shells that aren't named, such as most elements' outer s, or in no orbital, as between the atoms. Most metals' empty p shells aren't projected on, so their neighbours' counts and shares take in part of that weight.", "The remaining notes are on the crystal's structure and ground state.", "In our tests on oxides, the gap in r²SCAN with a U missed measured ones by 0.5 eV on average, and was about as often too wide as too narrow.", "r²SCAN+U can choose the wrong magnetic order, or give one to a crystal that really has none."], "caution": "The crystal's structure or ground state is in some doubt; see the notes after the results.", "values": {"filled_shells": {"Ni 3d": {"electrons_per_atom": 8.0, "centre_eV": -4.04, "lower_mark_eV": -6.4, "upper_mark_eV": -1.8}, "O 2p": {"electrons_per_atom": 4.9, "centre_eV": -3.65, "lower_mark_eV": -6.4, "upper_mark_eV": -1.4}}, "shares_within_0.3_eV_of_the_valence_band_top_percent": {"O 2p": 69, "Ni 3d": 29, "the rest": 2}, "shares_within_0.3_eV_of_the_conduction_band_bottom_percent": {"Ni 3d": 47, "O 2p": 47, "the rest": 6}, "shares_of_the_highest_filled_state_percent": {"O 2p": 70, "Ni 3d": 28, "the rest": 2}, "shares_of_the_lowest_empty_state_percent": {"Ni 3d": 48, "O 2p": 43, "the rest": 8}}, "structure": {"cell": {"a": 5.692, "b": 4.838, "c": 12.388, "beta": 115.68}, "sites": [["Na", "2a", 0, 0.0164, 0], ["Na", "2a", 0.5023, 0.3585, 0.4978], ["Ni", "2a", 0.2585, 0.006, 0.7507], ["Ni", "2a", 0.507, 0.5023, 0.7496], ["Ni", "2a", 0.7502, -0.0006, 0.2468], ["Ni", "2a", 0.9992, 0.4968, 0.2465], ["O", "2a", 0.0833, 0.1549, 0.3347], ["O", "2a", 0.1955, 0.3152, 0.1608], ["O", "2a", 0.3299, 0.3462, 0.8324], ["O", "2a", 0.4226, 0.1692, 0.6612], ["O", "2a", 0.6143, 0.1805, 0.3421], ["O", "2a", 0.6717, 0.3363, 0.1628], ["O", "2a", 0.8185, 0.3155, 0.8383], ["O", "2a", 0.8899, 0.1743, 0.6544]], "relaxed_in": "r²SCAN+U (U = 2.4 eV on Ni)", "starting_structure": "a calculated one from the Materials Project"}, "ground_state": {"method": "r²SCAN+U", "program": "our DFT code", "energy_above_hull_meV_per_atom": 8, "magnetic_order": "ferrimagnetic"}, "notes_on_the_results": {"notes": ["The remaining notes are on the crystal's structure and ground state.", "The crystal lies 8 meV per atom above another structure of this formula, one from our own calculations in space group P2_1/m.", "Its opposed Ni moments are equal, as in an antiferromagnet, and it counts as ferrimagnetic only because no symmetry relates their sites.", "The electrons with a U may settle in several states, and this is the lowest that a search found in this cell."]}, "run_times": {"this_property": ["Our DFT code, r²SCAN+U single point with density of states (28 atoms, 90 k-points, 600-point k-mesh for the density of states, spin-polarised): 3.2 min on 16 vCPUs (AMD EPYC)."]}}